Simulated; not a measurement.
{"formula": "La2Cu2O2TeS", "space_group": "P4mm", "property": "self-trapping of a carrier as a small polaron", "of": {"carrier": "electron"}, "method": {"name": "r²SCAN supercell at one k-point, searched from several distortions in PBEsol, with the carrier's self-interaction avoided by taking its energy from an orbital of the distorted, neutral cell and its forces from a run with a twentieth of it", "program": "VASP 6.6.1, with our DFT code for the permittivities", "known_error": "In 34 cases in oxides and halides, of which only three were free holes, it agreed with measurement on whether a carrier traps itself."}, "notes": ["Only a few of the crystal's bonds and sites were distorted, so a trap elsewhere isn't ruled out.", "The values leave out spin–orbit coupling.", "The remaining notes are on the crystal's structure and ground state.", "r²SCAN puts Cu's and Ag's filled d levels too high, so such a compound's gap is typically 0.6 to 1.1 eV too narrow, and can close.", "With spin–orbit coupling a gap in r²SCAN is usually too narrow, so it needn't be nearer the real one than the gap without."], "structure": {"cell": {"a": 4.075, "c": 9.011}, "sites": [["La", "1a", 0, 0, 0], ["La", "1b", 0.5, 0.5, 0.2725], ["Cu", "2c", 0.5, 0, 0.6798], ["O", "2c", 0.5, 0, 0.1371], ["Te", "1a", 0, 0, 0.488], ["S", "1b", 0.5, 0.5, 0.8194]], "relaxed_in": "r²SCAN", "starting_structure": "a calculated one from the Open Quantum Materials Database"}, "values": {"trapping_energy_eV": 0.0}, "ground_state": {"method": "r²SCAN", "program": "our DFT code", "energy_above_hull_meV_per_atom": 25, "magnetic_order": "none"}, "notes_on_the_results": {"notes": ["The supercell has 64 atoms, and its images lie 11.5 Å apart. In that cell, at one mean-value k-point, away from Γ, VASP relaxed four starting distortions with PBEsol, in which none bound the electron, and then the likeliest of them with r²SCAN. In r²SCAN, at that k-point, the undistorted cell's lowest empty orbital is 57% on La, 33% on Cu and 6% on S, counting only what lies within spheres about the atoms, which would miss much of it if it is s-like.", "No self-trapped electron was found. From the likeliest starting structure it spread too far to count as localised in both functionals, even when the forces that it exerts on the atoms were artificially increased. So the trapping energy is given as 0. A large polaron, wider than the cell, isn't ruled out.", "A starting distortion around a single atom was calculated for La and Cu, and for no other element. Much of the conduction-band bottom lies on La, whose 4f levels r²SCAN puts too low, so the result is less certain than usual."]}, "run_times": {"this_property": ["Our DFT code, r²SCAN single point (8 atoms, 64 k-points): 10 s on 4 vCPUs (AMD EPYC).", "Our DFT code, r²SCAN DFPT Γ-point phonons, permittivity and Born charges with their ground state (8 atoms, 100 k-points, 324-point k-mesh for the density and further k-points of its own for the field's response): 37 s on 16 vCPUs (AMD EPYC).", "pydefect, finite-size charge corrections: 2 s on 4 vCPUs (AMD EPYC)."]}}